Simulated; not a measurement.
{"material": "monolayer arsenene on Ru(0001)", "family": "contacts to monolayer semiconductors", "design": {"channel": "arsenene", "contact": "Ru", "face": null}, "system": "monolayer arsenene on Ru(0001)", "channel": "arsenene", "contact": "Ru", "contact_structure": "hcp", "contact_face": "(0001)", "method": "One unstrained sheet on a slab of the contact, relaxed in r²SCAN+rVV10 by our DFT code, with 0.1 eV of Gaussian smearing, from a structure that the learned potential PET-MAD had chosen and relaxed. The free sheet's HSE06 band edges, with spin–orbit shifts from r²SCAN in VASP, are placed by the electrostatic potential at the sheet's innermost atoms. The values are the cells' weighted mean.", "check_against_measurements": {"summary": "Against published spectra of 18 monolayers on clean conductors (such as those of Bruix et al.), hole barriers were 0.20 eV off (root mean square, and 0.64 at worst), and the change from one channel to another 0.13 eV off, while three monolayer transistors' electron barriers (Xing et al. and Liu et al.) were 0.16 to 0.63 eV under the calculated ones. The change from one contact to another is much less sure: in those spectra it was 0.23 eV off, no better than predicting no change (0.20), and in devices, mostly of thicker flakes that were calculated as one sheet, it was 0.34 eV off against 0.42, a gain that rests on one laboratory's series, with only 5 of 14 large calculated changes measured at half their size or more. One more measured contact gave no result, as its relaxation didn't settle. A later comparison, with one spectrum each of MoSSe, WSSe, PtTe₂, phosphorene, arsenene and PbI₂ (such as that of Sakano et al.), was worse: their hole barriers were 0.38 eV off (0.73 for phosphorene), and a change of channel 0.41 eV, against 0.73 for predicting none. Beyond those, only the dichalcogenides of Mo and W, PtSe₂, InSe and GaSe were compared. The other properties, the metallic compounds and most of the other contacts weren't.", "properties": {"electron barrier": {"bar": "missed, with an error of 0.23 eV in a change of contact in spectra, against 0.20 for predicting no change, though it met the bar in devices and, over all the spectra, for a change of channel", "least_change_taken_as_resolved": "0.45 eV"}, "hole barrier": {"bar": "missed, with an error of 0.23 eV in a change of contact in spectra, against 0.20 for predicting no change, though it met the bar in devices and, over all the spectra, for a change of channel", "least_change_taken_as_resolved": "0.45 eV"}}, "failed": {"a barrier's change between two contacts, against spectra": "an error in a change of 0.23 eV, against a bar of 0.40 and 0.20 for predicting no change, though it beat that against devices"}}, "limits": "This is an ideal, clean and static contact to an undoped sheet, unlike a metal that is evaporated straight onto one. The free sheet's edges are moved rigidly, which leaves out the contact's screening of the gap and the mixing of their states. Barriers read from transistors can be far lower. Only pure Fe, Co and Ni have spin, and no charge density wave is looked for, though a contact's free top layer can relax into one. The sheet can shift one thin slab's work function by up to about 0.3 eV.", "caution": "Some of these results are doubtful; see the notes after them.", "definitions": "The electron barrier is the sheet's conduction edge less the Fermi level, and the hole barrier the Fermi level less its valence edge. The spacing is between the two facing planes of atoms. The work of separation parts the two without letting either relax.", "free_sheet": {"structure": "buckled honeycomb", "lattice_A": [3.559, 3.559], "ionisation_energy_eV": 5.683, "electron_affinity_eV": 3.578}, "values": {"electron_barrier_eV": 0.838, "hole_barrier_eV": 1.267, "work_function_of_slab_underside_eV": 5.152, "vacuum_level_change_on_adding_sheet_eV": -0.559, "rigid_work_of_separation_J_per_m2": 2.046, "spacing_between_outer_planes_A": 2.282}, "cells": [{"contact_thickness": "5 planes", "contact_strains": [-0.0021, -0.0021], "area_A2": 43.89, "weight": 0.5, "values": {"electron_barrier_eV": 0.85, "hole_barrier_eV": 1.255, "work_function_of_slab_underside_eV": 5.117, "vacuum_level_change_on_adding_sheet_eV": -0.514, "rigid_work_of_separation_J_per_m2": 2.079, "spacing_between_outer_planes_A": 2.275}, "largest_force_eV_per_A": 0.018, "structure_from_learned_potential": {"cell_A": [[7.119, 0.0, 0.0], [-3.559, 6.165, 0.0], [0.0, 0.0, 26.328]], "symbols": ["As", "As", "As", "As", "As", "As", "As", "As", "Ru", "Ru", "Ru", "Ru", "Ru", "Ru", "Ru", "Ru", "Ru", "Ru", "Ru", "Ru", "Ru", "Ru", "Ru", "Ru", "Ru", "Ru", "Ru", "Ru", "Ru", "Ru", "Ru", "Ru", "Ru", "Ru", "Ru", "Ru", "Ru", "Ru", "Ru", "Ru", "Ru", "Ru", "Ru"], "positions_A": [[1.243, 4.662, 17.81], [3.124, 5.592, 19.112], [-0.634, 7.549, 17.813], [1.213, 8.544, 19.113], [4.901, 4.474, 17.803], [6.576, 5.554, 19.328], [3.028, 7.624, 17.564], [4.736, 8.721, 19.104], [0.005, 0.004, 15.442], [2.558, 0.898, 15.462], [0.506, 2.642, 15.443], [-1.546, 4.404, 15.46], [5.09, 1.755, 15.443], [3.053, 3.523, 15.413], [1.027, 5.262, 15.461], [-0.508, 1.468, 13.373], [2.034, 2.349, 13.373], [0.0, 4.11, 13.373], [-2.034, 5.872, 13.373], [4.576, 3.229, 13.373], [2.542, 4.991, 13.373], [4.068, 0.587, 13.373], [0.0, 0.0, 11.22], [2.542, 0.881, 11.22], [0.508, 2.642, 11.22], [-1.526, 4.404, 11.22], [5.085, 1.762, 11.22], [3.051, 3.523, 11.22], [1.017, 5.284, 11.22], [-0.508, 1.468, 9.06], [2.034, 2.349, 9.06], [0.0, 4.11, 9.06], [-2.034, 5.872, 9.06], [4.576, 3.229, 9.06], [2.542, 4.991, 9.06], [4.068, 0.587, 9.06], [0.0, 0.0, 7.0], [2.542, 0.881, 7.0], [0.508, 2.642, 7.0], [-1.526, 4.404, 7.0], [5.085, 1.762, 7.0], [3.051, 3.523, 7.0], [1.017, 5.284, 7.0]]}, "structure_after_dft": {"cell_A": [[7.119, 0.0, 0.0], [-3.559, 6.165, 0.0], [0.0, 0.0, 26.328]], "symbols": ["As", "As", "As", "As", "As", "As", "As", "As", "Ru", "Ru", "Ru", "Ru", "Ru", "Ru", "Ru", "Ru", "Ru", "Ru", "Ru", "Ru", "Ru", "Ru", "Ru", "Ru", "Ru", "Ru", "Ru", "Ru", "Ru", "Ru", "Ru", "Ru", "Ru", "Ru", "Ru", "Ru", "Ru", "Ru", "Ru", "Ru", "Ru", "Ru", "Ru"], "positions_A": [[1.257, 4.647, 17.776], [3.126, 5.592, 19.06], [-0.614, 7.572, 17.781], [1.228, 8.562, 19.059], [4.9, 4.488, 17.773], [6.593, 5.567, 19.28], [3.036, 7.622, 17.486], [4.746, 8.718, 19.054], [0.006, 0.011, 15.432], [2.559, 0.898, 15.432], [0.497, 2.641, 15.434], [-1.549, 4.408, 15.432], [5.092, 1.752, 15.431], [3.051, 3.523, 15.411], [1.022, 5.262, 15.432], [-0.508, 1.468, 13.358], [2.034, 2.349, 13.358], [0.0, 4.11, 13.358], [-2.034, 5.872, 13.358], [4.576, 3.229, 13.358], [2.542, 4.991, 13.358], [4.068, 0.587, 13.358], [0.0, 0.0, 11.221], [2.542, 0.881, 11.221], [0.508, 2.642, 11.221], [-1.526, 4.404, 11.221], [5.085, 1.762, 11.221], [3.051, 3.523, 11.221], [1.017, 5.284, 11.221], [-0.508, 1.468, 9.079], [2.034, 2.349, 9.079], [0.0, 4.11, 9.079], [-2.034, 5.872, 9.079], [4.576, 3.229, 9.079], [2.542, 4.991, 9.079], [4.068, 0.587, 9.079], [0.0, 0.0, 7.032], [2.542, 0.881, 7.032], [0.508, 2.642, 7.032], [-1.526, 4.404, 7.032], [5.085, 1.762, 7.032], [3.051, 3.523, 7.032], [1.017, 5.284, 7.032]]}}, {"contact_thickness": "6 planes", "contact_strains": [-0.0021, -0.0021], "area_A2": 43.89, "weight": 0.5, "values": {"electron_barrier_eV": 0.825, "hole_barrier_eV": 1.279, "work_function_of_slab_underside_eV": 5.187, "vacuum_level_change_on_adding_sheet_eV": -0.603, "rigid_work_of_separation_J_per_m2": 2.013, "spacing_between_outer_planes_A": 2.289}, "largest_force_eV_per_A": 0.012, "structure_from_learned_potential": {"cell_A": [[7.119, 0.0, 0.0], [-3.559, 6.165, 0.0], [0.0, 0.0, 28.471]], "symbols": ["As", "As", "As", "As", "As", "As", "As", "As", "Ru", "Ru", "Ru", "Ru", "Ru", "Ru", "Ru", "Ru", "Ru", "Ru", "Ru", "Ru", "Ru", "Ru", "Ru", "Ru", "Ru", "Ru", "Ru", "Ru", "Ru", "Ru", "Ru", "Ru", "Ru", "Ru", "Ru", "Ru", "Ru", "Ru", "Ru", "Ru", "Ru", "Ru", "Ru", "Ru", "Ru", "Ru", "Ru", "Ru", "Ru", "Ru"], "positions_A": [[3.264, 2.898, 19.95], [5.15, 3.812, 21.257], [1.393, 5.789, 19.956], [3.246, 6.778, 21.253], [6.931, 2.708, 19.944], [8.601, 3.795, 21.471], [5.055, 5.845, 19.705], [6.752, 6.955, 21.24], [0.006, -0.006, 17.582], [2.54, 0.881, 17.582], [0.488, 2.643, 17.602], [-1.52, 4.408, 17.582], [5.086, 1.762, 17.554], [3.061, 3.501, 17.602], [1.032, 5.302, 17.603], [-0.508, 1.468, 15.515], [2.034, 2.349, 15.515], [0.0, 4.11, 15.515], [-2.034, 5.872, 15.515], [4.576, 3.229, 15.515], [2.542, 4.991, 15.515], [4.068, 0.587, 15.515], [0.0, 0.0, 13.353], [2.542, 0.881, 13.353], [0.508, 2.642, 13.353], [-1.526, 4.404, 13.353], [5.085, 1.762, 13.353], [3.051, 3.523, 13.353], [1.017, 5.284, 13.353], [-0.508, 1.468, 11.225], [2.034, 2.349, 11.225], [0.0, 4.11, 11.225], [-2.034, 5.872, 11.225], [4.576, 3.229, 11.225], [2.542, 4.991, 11.225], [4.068, 0.587, 11.225], [0.0, 0.0, 9.06], [2.542, 0.881, 9.06], [0.508, 2.642, 9.06], [-1.526, 4.404, 9.06], [5.085, 1.762, 9.06], [3.051, 3.523, 9.06], [1.017, 5.284, 9.06], [-0.508, 1.468, 7.0], [2.034, 2.349, 7.0], [0.0, 4.11, 7.0], [-2.034, 5.872, 7.0], [4.576, 3.229, 7.0], [2.542, 4.991, 7.0], [4.068, 0.587, 7.0]]}, "structure_after_dft": {"cell_A": [[7.119, 0.0, 0.0], [-3.559, 6.165, 0.0], [0.0, 0.0, 28.471]], "symbols": ["As", "As", "As", "As", "As", "As", "As", "As", "Ru", "Ru", "Ru", "Ru", "Ru", "Ru", "Ru", "Ru", "Ru", "Ru", "Ru", "Ru", "Ru", "Ru", "Ru", "Ru", "Ru", "Ru", "Ru", "Ru", "Ru", "Ru", "Ru", "Ru", "Ru", "Ru", "Ru", "Ru", "Ru", "Ru", "Ru", "Ru", "Ru", "Ru", "Ru", "Ru", "Ru", "Ru", "Ru", "Ru", "Ru", "Ru"], "positions_A": [[3.289, 2.868, 19.919], [5.145, 3.821, 21.22], [1.419, 5.812, 19.926], [3.256, 6.802, 21.216], [6.911, 2.72, 19.914], [8.619, 3.797, 21.407], [5.061, 5.852, 19.648], [6.774, 6.944, 21.208], [0.011, -0.012, 17.561], [2.526, 0.878, 17.563], [0.486, 2.644, 17.567], [-1.518, 4.42, 17.562], [5.085, 1.762, 17.554], [3.058, 3.502, 17.567], [1.031, 5.303, 17.568], [-0.508, 1.468, 15.498], [2.034, 2.349, 15.498], [0.0, 4.11, 15.498], [-2.034, 5.872, 15.498], [4.576, 3.229, 15.498], [2.542, 4.991, 15.498], [4.068, 0.587, 15.498], [0.0, 0.0, 13.37], [2.542, 0.881, 13.37], [0.508, 2.642, 13.37], [-1.526, 4.404, 13.37], [5.085, 1.762, 13.37], [3.051, 3.523, 13.37], [1.017, 5.284, 13.37], [-0.508, 1.468, 11.212], [2.034, 2.349, 11.212], [0.0, 4.11, 11.212], [-2.034, 5.872, 11.212], [4.576, 3.229, 11.212], [2.542, 4.991, 11.212], [4.068, 0.587, 11.212], [0.0, 0.0, 9.084], [2.542, 0.881, 9.084], [0.508, 2.642, 9.084], [-1.526, 4.404, 9.084], [5.085, 1.762, 9.084], [3.051, 3.523, 9.084], [1.017, 5.284, 9.084], [-0.508, 1.468, 7.035], [2.034, 2.349, 7.035], [0.0, 4.11, 7.035], [-2.034, 5.872, 7.035], [4.576, 3.229, 7.035], [2.542, 4.991, 7.035], [4.068, 0.587, 7.035]]}}], "notes_on_the_results": {"notes": ["the sheet is bound by over 2 J/m², so mixed states probably fill its gap, and the barriers only say where the free sheet's edges would lie"]}, "run_times": ["starting structure from the learned potential PET-MAD, 2 runs (43 to 50 atoms): 41 to 53 s each on 16 vCPUs (AMD EPYC).", "r²SCAN+rVV10 relaxation in our DFT code, 2 runs (43 to 50 atoms): 138 to 208 s each on 16 vCPUs (AMD EPYC, Intel Xeon).", "r²SCAN+rVV10 single point in our DFT code, 2 runs (43 to 50 atoms): 402 to 410 s each on 16 vCPUs (Intel Xeon).", "r²SCAN+rVV10 single points on the whole and its two parts in our DFT code (43 atoms): 127 s on 16 vCPUs (Intel Xeon).", "r²SCAN+rVV10 single points on the whole and its two parts in our DFT code (50 atoms): 62 s on 16 vCPUs (AMD EPYC)."]}